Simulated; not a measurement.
{"formula": "Fe3VSe4", "space_group": "P-4", "property": "lattice thermal conductivity", "of": {"temperature_K": 300}, "method": {"name": "the phonons' Boltzmann equation with three-phonon, four-phonon and isotope scattering but none by spins, and wave-like tunnelling between branches, on forces from r²SCAN", "program": "The DFT code, phono3py 4.13 and FourPhonon 1.3, with our own scripts for the force constants", "known_error": "In our test of r²SCAN near 300 K on 44 crystals that are bonded in three dimensions, it lay typically 13% above single crystals' measured values and 50% above polycrystals', and one in ten was off by a factor of 2. None of those was a metal or a magnet, or held hydrogen."}, "notes": ["The crystal is taken as perfectly ordered, and any mixing of its elements on one kind of site, as in a solid solution, would usually lower the conductivity, and greatly if their masses differ widely.", "The conductivity is a mean over directions, for the perfect lattice as it is at 0 K, whether or not that survives to this temperature.", "The force constants were fitted to the forces in 86 randomly displaced supercells, with Born charges found by perturbation theory with PBEsol+U, on the crystal as relaxed in that, with a U of 3.5 eV on Fe and 2.4 eV on V.", "The forces are those of the antiferromagnetic state that was calculated, at 0 K. Heat that the spins carry is left out, and so is their scattering of phonons. That scattering would lower the lattice's part, above all where the spins are disordered. In our test at 300 K, MnF₂, MnO and MnTe, and NiO and Fe₂O₃ with a U, came out at 0.7 to 1.4 times their measured conductivities, but Cr₂O₃ at 3.4 times.", "The strongest bonds set the cubic forces' share, which says little of a loosely held atom.", "The carriers' medians are weighted by the heat that each mode carries, and that of the free path needn't be the product of the other two. These medians follow whichever modes still carry the heat, so more scattering can raise them.", "Branches are counted from the lowest at each wavevector.", "The phonons' mesh has 1,331 wavevectors, and a listed mode's share of the heat is that of all its equivalent wavevectors together. The modes nearest Γ also stand for the longer waves that the mesh misses, so their shares, and those of the lowest frequencies, depend on the mesh. The four-phonon rates are sampled at random, so the lifetime and share of a mode that is scattered mostly that way can be far off.", "Tunnelling between branches is in the conductivity, and is left out of the shares of the heat and of the medians.", "The grains' walls are taken to scatter every phonon. The values by axis within one grain include tunnelling.", "An element's sites are numbered in the order in which the structure lists them.", "The heat capacity and the diffusivity too are the vibrations' alone.", "Wavevectors q are in the reciprocal axes of the conventional cell.", "The remaining notes are on the crystal's structure and ground state.", "r²SCAN's large moments can open a gap in a chalcogenide or pnictide of Fe, Co or Ni that is really a metal, as FeSe is, though a real gap may also be over twice as wide.", "r²SCAN can choose the wrong magnetic order, or give one to a crystal that really has none.", "r²SCAN puts the magnetic metals Cr, Fe and Co too low in energy beside many of their compounds, so this crystal's energy above the hull may be too high."], "caution": "The crystal's structure or ground state is in some doubt; see the notes after the results.", "structure": {"cell": {"a": 5.622, "c": 5.529}, "sites": [["Fe", "1a", 0, 0, 0], ["Fe", "2g", 0, 0.5, 0.4799], ["V", "1b", 0, 0, 0.5], ["Se", "4h", 0.2412, 0.2599, 0.7491]], "relaxed_in": "r²SCAN", "starting_structure": "a calculated one from the Alexandria database"}, "values": {"conductivity_W_per_m_K": 5.8, "conductivity_by_axis_W_per_m_K": {"a": 5.7, "b": 5.7, "c": 6.0}, "isotopically_pure_conductivity_W_per_m_K": 5.9, "conductivity_in_100_nm_grains_W_per_m_K": 3.0, "conductivity_by_axis_within_one_100_nm_grain_W_per_m_K": {"a": 2.9, "b": 2.9, "c": 3.2}, "frequency_below_which_heat_is_carried_in_100_nm_grains_cm-1": {"50%": 43, "90%": 113}, "percent_of_heat_by_the_lowest_three_branches_in_100_nm_grains": 75, "lattice_thermal_diffusivity_mm2_per_s": 3.3, "isochoric_heat_capacity_MJ_per_m3_K": 1.76, "heat_carriers": {"median_free_path_nm": 86, "median_speed_km_per_s": 1.7, "median_lifetime_ps": 44, "percent_of_heat_capacity_that_carries_half_the_heat": 0.96}, "frequency_below_which_heat_is_carried_cm-1": {"50%": 35, "90%": 73}, "percent_of_heat_by_frequency_cm-1": {"0 to 20": 20, "20 to 40": 40, "40 to 60": 25, "60 to 80": 7, "80 to 100": 1, "100 to 120": 2, "over 120": 5}, "percent_of_heat_by_branch": {"1": 26, "2": 29, "3": 31, "4": 2, "5": 2, "6": 2, "7 to 24": 7}, "modes_that_carry_the_most_heat": [{"branch": 3, "at": "q = (1/11, 0, 1/11)", "equivalent_wavevectors": 8, "frequency_cm-1": 25, "speed_km_per_s": 3.2, "lifetime_ps": 98, "percent_of_heat": 3.9}, {"branch": 3, "at": "q = (1/11, 0, 0)", "equivalent_wavevectors": 4, "frequency_cm-1": 20, "speed_km_per_s": 3.7, "lifetime_ps": 120, "percent_of_heat": 3.8}, {"branch": 2, "at": "q = (1/11, 0, 0)", "equivalent_wavevectors": 4, "frequency_cm-1": 9, "speed_km_per_s": 1.6, "lifetime_ps": 400, "percent_of_heat": 2.5}, {"branch": 3, "at": "q = (1/11, 1/11, 1/11)", "equivalent_wavevectors": 8, "frequency_cm-1": 30, "speed_km_per_s": 3.0, "lifetime_ps": 67, "percent_of_heat": 2.1}, {"branch": 1, "at": "q = (1/11, 0, 0)", "equivalent_wavevectors": 4, "frequency_cm-1": 9, "speed_km_per_s": 1.6, "lifetime_ps": 340, "percent_of_heat": 2.1}, {"branch": 1, "at": "q = (1/11, 0, 1/11)", "equivalent_wavevectors": 8, "frequency_cm-1": 13, "speed_km_per_s": 1.6, "lifetime_ps": 180, "percent_of_heat": 1.9}, {"branch": 2, "at": "q = (1/11, 0, 1/11)", "equivalent_wavevectors": 8, "frequency_cm-1": 17, "speed_km_per_s": 2.2, "lifetime_ps": 100, "percent_of_heat": 1.9}, {"branch": 3, "at": "q = (0, 0, 1/11)", "equivalent_wavevectors": 2, "frequency_cm-1": 19, "speed_km_per_s": 3.4, "lifetime_ps": 130, "percent_of_heat": 1.8}], "heat_capacity_weighted_anharmonic_linewidth_percent_of_frequency": 0.91, "cubic_forces_at_classical_thermal_displacements_percent_of_harmonic": 20, "four_phonon_percent_of_heat_carrying_phonons_scattering": 17, "tunnelling_percent_of_conductivity": 1}, "ground_state": {"method": "r²SCAN", "program": "dft", "energy_above_hull_meV_per_atom": 70, "magnetic_order": "antiferromagnetic"}, "notes_on_the_results": {"notes": ["The conductivity would be 23% higher without four-phonon scattering, and 1% lower in the relaxation-time approximation.", "Our own correction for the longest sound waves, which phono3py's mesh samples poorly, gives 11% of the conductivity.", "By the fitted force constants, the lowest optical mode at Γ is 69 cm⁻¹, with 54% of its kinetic energy on Se and 46% on Fe (46% on Fe2); and the lowest mode of the waves that double the cell, at X, is 36 cm⁻¹, moving the atoms mostly along c, with 59% of its kinetic energy on Se and 32% on Fe (22% on Fe2 and 10% on Fe1). Under 40 cm⁻¹ the fit can be off by tens of cm⁻¹, and can hide a weak instability. A mode can be low because its atoms are heavy, so these shares needn't show which atom is held most loosely.", "A separate calculation of its harmonic spectrum, by frozen waves, found no imaginary mode at its own wavevectors.", "The remaining notes are on the crystal's structure and ground state.", "The crystal's relaxation began in space group P-43m with 8 atoms in the primitive cell, and didn't keep that symmetry.", "Against the structure on which the magnetic orders were first compared, the lowest one's relaxation strains the crystal by up to 1.7% and shifts atoms by up to 0.11 Å."]}, "run_times": {"this_property": ["Drawing of randomly displaced supercells: 1 s on 4 vCPUs (AMD EPYC).", "r²SCAN single point, 90 runs (spin-polarised): from 29 s (48 atoms, 2×2×2 k-mesh) to 2.2 min (80 atoms, 8 k-points) on 16 vCPUs, summing to 1.7 h.", "PBEsol+U single point, 2 runs (16 atoms, spin-polarised): 61 s (100 k-points) and 66 s (36 k-points) on 4 vCPUs.", "PBEsol+U relaxation (16 atoms, 36 k-points, spin-polarised, 6 steps): 19 s on 16 vCPUs (AMD EPYC).", "PBEsol+U single point with band energies, 2 runs (16 atoms, 100 k-points, spin-polarised): 25 s (bands at 19 k-points) and 30 s (bands at 32 k-points) on 16 vCPUs (AMD EPYC).", "PBEsol+U DFPT permittivity and Born charges with their ground state (16 atoms, 64 k-points, further k-points of its own for the field's response, spin-polarised): 1.9 min on 16 vCPUs (AMD EPYC).", "phono3py and FourPhonon, phonon Boltzmann transport with three-phonon scattering and randomly sampled four-phonon processes, after a fit of force constants to given forces (8 atoms, 1,331 three-phonon q-points): 3.3 min on 16 vCPUs (AMD EPYC).", "Together these used 30 vCPU-hours."]}}